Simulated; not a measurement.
{"formula": "Y2FeIr4Si3", "space_group": "P-4m2", "property": "plasma frequency and Fermi velocity", "method": {"name": "r²SCAN", "program": "The DFT code and BoltzTraP2 26.3.1", "known_error": "In our tests on 28 metals, its plasma frequencies missed the measured ones by 13% in the median and were mostly too high, most of all in the magnets Fe and FeSn, at 1.7 and 2.6 times the measured."}, "notes": ["BoltzTraP2 interpolated the bands from 1066 irreducible k-points. The sums over the Fermi surface are at 300 K, without spin–orbit coupling. The plasma frequency is Drude's, unscreened. All electrons are taken to have one mean free path λ, which isn't calculated. Correlations that make electrons heavier are left out.", "These are the figures of the magnetic order that is given, and can change much with that order.", "The remaining notes are on the crystal's structure and ground state.", "r²SCAN puts the magnetic metals Cr, Fe and Co too low in energy beside many of their compounds, so one that has been made can seem unstable, most of all where that element is among its competing phases.", "r²SCAN can give a metal moments that are too large, or that the real one lacks, and can choose the wrong order."], "structure": {"cell": {"a": 4.092, "c": 9.913}, "sites": [["Y", "2g", 0, 0.5, 0.2498], ["Fe", "1a", 0, 0, 0], ["Ir", "1c", 0.5, 0.5, 0.5], ["Ir", "1d", 0, 0, 0.5], ["Ir", "2g", 0, 0.5, 0.8676], ["Si", "1b", 0.5, 0.5, 0], ["Si", "2g", 0, 0.5, 0.6298]], "relaxed_in": "r²SCAN", "starting_structure": "a calculated one from the Alexandria database"}, "values": {"plasma_frequency_eV": 2.23, "rms_fermi_velocity_1e5_m_per_s": 2.71, "resistivity_times_mean_free_path_1e-16_ohm_m2": 28.9, "lowest_plasma_frequency_eV": 1.79, "highest_plasma_frequency_eV": 2.42, "resistivity_times_mean_free_path_along_best_axis_1e-16_ohm_m2": 24.9, "resistivity_times_mean_free_path_along_worst_axis_1e-16_ohm_m2": 42.9}, "ground_state": {"method": "r²SCAN", "program": "dft", "energy_above_hull_meV_per_atom": 6, "magnetic_order": "antiferromagnetic"}, "notes_on_the_results": {"notes": ["The plasma frequency is 2.42 eV in the ab plane and 1.79 along c, with a root mean square of 2.23. On their own k-mesh, these sums have 0.43 states per eV and atom at the Fermi level.", "The resistivity times λ is 24.9 × 10⁻¹⁶ Ω m² in the ab plane and 42.9 along c, with a harmonic mean of 28.9."]}, "run_times": {"this_property": ["r²SCAN single point with band energies, 12 runs (20 atoms, 288 k-points, spin-polarised): from 41 s (bands at 30 k-points) to 3.5 min (bands at 320 k-points) on 16 vCPUs (AMD EPYC), summing to 29 min.", "BoltzTraP2, band interpolation and Boltzmann transport, 5 runs (20 atoms, 14 bands): from 4 s (30 irreducible k-points) to 14 s (1,066 irreducible k-points) on 4 vCPUs (AMD EPYC), summing to 36 s.", "Together these used 7.8 vCPU-hours."]}}